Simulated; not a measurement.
{"formula": "Na2ZnGe2Se6", "space_group": "I4/mcm", "property": "relaxed structure and ground state", "method": {"name": "PBE", "program": "dft", "in_general": "The crystal is relaxed with density functional theory in a plane-wave PAW code, using PBE, a GGA functional, with spin. DFT starts from a learned potential's guess (PET-MAD or PET-OMat) where that lies near the starting structure, and from the starting structure too where the guess goes far. A few collinear magnetic orders are tried wherever a moment survives, and the relaxation keeps the starting symmetry unless such an order lowers it. All this is at 0 K, for perfectly ordered crystals, without zero-point energy, spin–orbit coupling, a Hubbard U or long-range dispersion forces."}, "structure": {"cell": {"a": 7.975, "c": 19.05}, "sites": [["Na", "8f", 0, 0, 0.1236], ["Zn", "4b", 0, 0.5, 0.25], ["Ge", "8g", 0, 0.5, 0.0847], ["Se", "8h", 0.1613, 0.6613, 0], ["Se", "16l", 0.1655, 0.6655, 0.3385]], "relaxed_in": "PBE", "starting_structure": "a measured one from the Crystallography Open Database", "before_relaxation": {"space_group": "I4/mcm", "cell": {"a": 7.757, "c": 18.734}, "sites": [["Na", "8f", 0, 0, 0.1171], ["Zn", "4b", 0, 0.5, 0.25], ["Ge", "8g", 0, 0.5, 0.0853], ["Se", "8h", 0.1623, 0.6623, 0], ["Se", "16l", 0.1683, 0.6683, 0.3386]]}}, "values": {"volume_Å3_per_atom": 27.54, "density_g_per_cm3": 4.0, "formation_energy_eV_per_atom": -0.625, "band_gap_eV": 1.37, "least_direct_gap_eV": 1.46, "magnetic_order": "none"}, "measured": ["Measured at an unlisted temperature: a = 7.757 Å and c = 18.734 Å (Zhou et al., Dalton Transactions, 2016; COD 7038847). The relaxed volume is 7.5% larger. In the measured cell, the relaxed fractional coordinates put every atom within 0.13 Å of its measured place."], "notes_on_the_results": {"notes": ["Relaxed Na₂ZnGe₂Se₆: space group I4/mcm, 22 atoms in the primitive cell, 27.54 Å³ per atom, 4.00 g/cm³", "Neighbours: Na has 4 Se at 3.06 Å [NaSe₄, all to one side, with angles of 87 and 153°]. Zn has 4 Se at 2.51 Å [ZnSe₄ tetrahedron, angles 96 to 117°]. Ge has 4 Se (2 at 2.37 and 2 at 2.43 Å) [GeSe₄ tetrahedron, angles 97 to 114°]. Se1 has 2 Ge at 2.43 Å (83° apart). Se2 has 1 Ge at 2.37 Å, 1 Zn at 2.51 Å (Ge–Se–Zn 80°) and 2 Na at 3.06 Å. The shortest Zn–Ge distance is 3.15 Å and Ge–Ge 3.23 Å.", "Formation energy: −0.625 eV per atom, from bcc Na (space group Im-3m), hcp Zn (space group P6_3/mmc), Ge (space group Fd-3m) and trigonal Se (space group P3_121).", "Magnetism: no moments survive from a start with parallel spins.", "Band gap (PBE): 1.37 eV, indirect, from a point near k = (0.24, 0.24, 0) to the zone-boundary point k = (0, 0, 1). The least direct gap is 1.46 eV, at the zone-boundary point k = (0, 0, 1). Here k is in the reciprocal axes of the conventional cell."]}, "run_times": {"this_calculation": ["PBE single point, 2 runs (22 atoms): 18 s (16 k-points, spin-polarised) and 21 s (75 k-points) on 4 vCPUs (AMD EPYC).", "PBE relaxation (22 atoms, 16 k-points, 7 steps): 29 s on 4 vCPUs (AMD EPYC).", "PBE single point with band energies (22 atoms, 16 k-points, bands at 41 k-points): 13 s on 16 vCPUs (Intel Xeon).", "PBE single point with band energies (22 atoms, 16 k-points, bands at 17 k-points): 22 s on 4 vCPUs (AMD EPYC).", "Together these used 9.5 vCPU-minutes."]}}